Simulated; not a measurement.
{"formula": "MnCr2S4", "space_group": "Fd-3m", "property": "sound speeds, the Debye temperature, and rough estimates of the thermal conductivity", "method": {"name": "Christoffel's equation for sound, starting from the crystal as relaxed in rVV10", "program": "VASP 6.6.1", "run_in": "rVV10", "by_quantity": ["Debye temperature, longitudinal speed of sound, transverse speed of sound: rVV10, from the elastic constants"], "in_general": "The elastic constants, from strained cells in the ground state's own method, give the speeds and the Debye temperature. Cahill's model gives the conductivity of a glass, and Slack's formula a rough one for the crystal, with no scattering calculated and the anharmonicity guessed from Poisson's ratio. In our test on 51 measured crystals, with r²SCAN's elastic constants, Slack's was typically off by a factor of 2.6, either way. The ground state's own program gives the stresses. Our own scripts fit the elastic constants to them, and apply the published formulas."}, "values": {"longitudinal_sound_speed_of_a_polycrystal_in_km/s": 5.87, "shear_sound_speed_of_a_polycrystal_in_km/s": 3.07, "Debye_mean_of_the_sound_speeds_in_km/s": 3.42, "highest_sound_speed_in_any_direction_in_km/s": 6.08, "lowest_sound_speed_in_any_direction_in_km/s": 2.68, "acoustic_impedance_of_a_polycrystal_in_MRayl": 21.8, "Debye_temperature_from_the_elastic_constants_in_K": 387, "least_lattice_thermal_conductivity_at_300_K_by_Cahill's_model_in_W/(m_K)": 0.85, "lattice_thermal_conductivity_at_300_K_by_Slack's_formula_in_W/(m_K)": 3.2}, "structure": {"origin_choice": 2, "cell": {"a": 10.082}, "sites": [["Mn", "8a", 0.125, 0.125, 0.125], ["Cr", "16d", 0.5, 0.5, 0.5], ["S", "32e", 0.2605, 0.2605, 0.2605]], "relaxed_in": "rVV10", "starting_structure": "a measured one from the Crystallography Open Database"}, "notes_on_the_results": {"notes": ["Sound, from the elastic constants by VASP's rVV10: in a polycrystal 5.87 km/s lengthwise and 3.07 in shear, from a bulk modulus of 81.3 GPa, a shear modulus of 35.1 GPa and a density of 3.72 g/cm³. Its acoustic impedance is 21.8 MRayl.", "The three waves' speeds in km/s are 5.61, 3.36 and 3.36 along a. Over all directions they range from 2.68 to 6.08.", "Debye temperature: 387 K, from a mean speed of 3.42 km/s, which is over the single crystal's directions and weights the slowest waves most.", "Cahill's model gives 0.85 W/(m K) at 300 K for the conductivity that its lattice would have as a glass, which is roughly the least that it could have.", "Slack's formula gives 3.2 W/(m K) at 300 K, for 14 atoms in the primitive cell and a Grüneisen parameter of 1.85, which is only guessed from Poisson's ratio, 0.31. No scattering of phonons was calculated."]}, "run_times": {"this_calculation": ["The learned potential PET-OMat, finite-difference Hessian to precondition DFT's relaxation, 3 runs (14 atoms): 8 to 9 s each on 4 vCPUs (Intel Xeon), summing to 26 s.", "VASP, rVV10 relaxation in a fixed cell for the elastic constants, 3 runs (14 atoms, 8×8×8 k-mesh, spin-polarised): from 4.7 min (1 step) to 47 min (4 steps) on 16 vCPUs, summing to 80 min.", "Together these used 21 vCPU-hours."]}}